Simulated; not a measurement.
{"formula": "Lu2Ni2In", "space_group": "P4/mbm", "property": "plasma frequency and Fermi velocity", "method": {"name": "r²SCAN", "program": "The DFT code and BoltzTraP2 26.3.1", "known_error": "In our tests on 28 metals, its plasma frequencies missed the measured ones by 13% in the median and were mostly too high, most of all in the magnets Fe and FeSn, at 1.7 and 2.6 times the measured."}, "notes": ["BoltzTraP2 interpolated the bands from 1855 irreducible k-points. The sums over the Fermi surface are at 300 K, without spin–orbit coupling. The plasma frequency is Drude's, unscreened. All electrons are taken to have one mean free path λ, which isn't calculated. Correlations that make electrons heavier are left out.", "The remaining notes are on the crystal's structure and ground state.", "A real form can lie above another if it is made at high pressure or temperature. DFT can also misrank two forms, as r²SCAN puts rutile above anatase, and hcp Co above bcc."], "values": {"plasma_frequency_eV": 3.88, "rms_fermi_velocity_1e5_m_per_s": 4.41, "resistivity_times_mean_free_path_1e-16_ohm_m2": 15.8, "lowest_plasma_frequency_eV": 3.51, "highest_plasma_frequency_eV": 4.52, "resistivity_times_mean_free_path_along_best_axis_1e-16_ohm_m2": 12.7, "resistivity_times_mean_free_path_along_worst_axis_1e-16_ohm_m2": 18.0}, "structure": {"cell": {"a": 7.257, "c": 3.525}, "sites": [["Lu", "4g", 0.1744, 0.6744, 0], ["Ni", "4h", 0.3804, 0.8804, 0.5], ["In", "2b", 0, 0, 0.5]], "relaxed_in": "r²SCAN", "starting_structure": "a calculated one from the Materials Project"}, "ground_state": {"method": "r²SCAN", "program": "dft", "energy_above_hull_meV_per_atom": 28, "magnetic_order": "none"}, "notes_on_the_results": {"notes": ["The plasma frequency is 3.51 eV in the ab plane and 4.52 along c, with a root mean square of 3.88. On their own k-mesh, these sums have 0.55 states per eV and atom at the Fermi level.", "The resistivity times λ is 18.0 × 10⁻¹⁶ Ω m² in the ab plane and 12.7 along c, with a harmonic mean of 15.8.", "The remaining notes are on the crystal's structure and ground state.", "The crystal lies 28 meV per atom above another structure of this formula, one from the Materials Project in space group Cmmm."]}, "run_times": {"this_property": ["r²SCAN single point with band energies (10 atoms, 224 k-points, bands at 54 k-points): 46 s on 4 vCPUs (Intel Xeon).", "r²SCAN single point with band energies, 11 runs (10 atoms, 224 k-points): from 10 s (bands at 285 k-points) to 26 s (bands at 320 k-points) on 16 vCPUs, summing to 2.9 min.", "BoltzTraP2, band interpolation and Boltzmann transport, 5 runs (10 atoms, 10 bands): from 6 s (54 irreducible k-points) to 37 s (1,855 irreducible k-points) on 4 vCPUs (AMD EPYC), summing to 68 s.", "Together these used 54 vCPU-minutes."]}}